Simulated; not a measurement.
{"formula": "CaTi2Ir3", "space_group": "P4/mmm", "property": "orbital make-up of the electronic states", "method": {"name": "r²SCAN, with Löwdin's projections of the states", "program": "our DFT code", "known_error": "In our tests on 61 crystals, our DFT code and VASP agreed within 0.05 eV on a centre and 1 point on a share nine times in ten, but another choice of orbitals often changes a share by 10 to 60% of itself, and typically moves a centre by 0.1 eV, or by 0.3 for an early metal's d and 0.7 for a metal's p."}, "notes": ["Our DFT code projects the states on free atoms' orbitals, made orthogonal by Löwdin's method, and our own script averages over energy, so counts and shares are approximate.", "A shell's centre is the mean energy of the middle 80% of its filled states, over all its element's atoms, and its marks are the means around their 10% and 90% points. Its count includes its share of the bonds, so a formally empty shell has one too.", "Energies are from the Fermi level, and states are counted down to −12 eV, or −17 for Ti 3d. A shell may have gaps between its marks, so its centre is a mean and needn't be a level. Weight in a distant band can pull a mark far out, and the centre too.", "Densities of states are of both spins, and are converged to about 5%, except beside narrow peaks and in dips. Those at the Fermi level are averaged over about 0.1 eV, so beside a steep edge they take in its tail.", "The rest of the states lies in shells that aren't named, such as most elements' outer s, or in no orbital, as between the atoms. Most metals' empty p shells aren't projected on, so their neighbours' counts and shares take in part of that weight.", "The empty d shell of Ca is projected on for the shares, and not for the counts.", "The d shell of Ca is wide enough to take in part of the neighbours' states, so its weight at the Fermi level can be too high.", "These states are calculated without spin–orbit coupling, which would split Ir 5d."], "values": {"filled_shells": {"Ti 3d": {"electrons_per_atom": 2.8, "centre_eV": -3.35, "lower_mark_eV": -5.4, "upper_mark_eV": -0.9}, "Ir 5d": {"electrons_per_atom": 8.1, "centre_eV": -3.29, "lower_mark_eV": -5.1, "upper_mark_eV": -1.5}}, "states_at_the_fermi_level_per_eV_per_atom": 0.49, "mean_states_per_eV_per_atom_in_ranges_from_the_fermi_level": {"−1.5 to 0 eV": 0.48, "−0.3 to 0 eV": 0.4, "0 to 0.3 eV": 0.56, "0 to 1.5 eV": 1.03}, "shares_at_the_fermi_level_percent": {"Ti 3d": 37, "Ir 5d": 30, "Ca 3d": 13, "the rest": 20}, "states_at_the_fermi_level_per_eV_per_atom_of_its_element": {"Ca 3d": 0.39, "Ti 3d": 0.55, "Ir 5d": 0.3}}, "structure": {"cell": {"a": 3.055, "c": 10.632}, "sites": [["Ca", "1a", 0, 0, 0], ["Ti", "2g", 0, 0, 0.3421], ["Ir", "1d", 0.5, 0.5, 0.5], ["Ir", "2h", 0.5, 0.5, 0.2115]], "relaxed_in": "r²SCAN", "starting_structure": "a calculated one from the Alexandria database"}, "ground_state": {"method": "r²SCAN", "program": "our DFT code", "energy_above_hull_meV_per_atom": 0, "magnetic_order": "none"}, "notes_on_the_results": {"notes": ["Within 1.5 eV of the Fermi level the density of states, per eV and atom and averaged over about 0.1 eV, is highest (1.41) at +0.65 eV. Within 1.5 eV of the Fermi level it is lowest (0.32) at −0.70 eV."]}, "run_times": {"this_property": ["Our DFT code, r²SCAN single point with density of states, 2 runs (6 atoms, 576 k-points, 3,087-point k-mesh for the density of states): 28 to 35 s each on 4 vCPUs (AMD EPYC).", "Of these, the runs added for the analysis of the shells (methods run: r²SCAN) used 1.9 vCPU-minutes.", "Of these, the runs added for the analysis of the Fermi level (methods run: r²SCAN) used 2.3 vCPU-minutes.", "A calculation may also rest on runs that weren't added for it."]}}